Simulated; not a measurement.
{"pair": "Cu–Mo", "atomic_numbers": [29, 42], "series": ["Short-range repulsion between Cu and another atom", "Short-range repulsion between Mo and another atom"], "about": "The energy of two neutral atoms as they're pushed together, over that of the separate atoms in the same method. It sets how an ion scatters and slows in plasma etching, sputtering and implantation. Each value is that of the lowest electronic state found with the nuclei at rest. A real collision can be too fast to stay in that state, and can eject electrons, and in a solid the neighbours change the last few eV.", "method": "All-electron calculations in PySCF, spin-unrestricted, with scalar relativity (spin-free X2C), Gaussian nuclei, density fitting and no spin–orbit coupling. The basis is Dyall's uncontracted all-electron triple-zeta one, to which we added even-tempered diffuse functions, and d and f functions in its gaps. It has no counterpoise correction. Of the functionals, r²SCAN is the main one, and only ωB97M-V has a term for dispersion.", "search": "At each distance r²SCAN searched the spins and the numbers of filled σ, π, δ and φ orbitals, in the like double-zeta basis, with real orbitals and the symmetry C2v. It moved one electron at a time, tried the neighbouring distances' configurations and orbitals, and tried opposite spins on the two atoms. The other methods ranked up to twelve of its configurations within 2 eV of its lowest, in that basis. Its own lowest few and each of theirs were then run in the triple-zeta basis, where each method gives its lowest. They all start from r²SCAN's orbitals, so they can miss a state that it puts higher or lacks, as where Hartree–Fock would part the two spins further, or slide into another of the same symmetry. No solution's stability was tested, so one may be a saddle point, and too high. For each free atom, up to eight within 2 eV were run in every method. A d-block atom was also run from every high-spin filling of its s and d orbitals, and of their hybrids. Under about 100 eV, Hartree–Fock then made a like search of its own for the pair, and gives the lower of its two results. MP2 and CCSD(T) weren't run on that search's states.", "correlated_methods": "CCSD(T) is unrestricted MP2 in the triple-zeta basis, plus the difference between CCSD(T) and MP2 in the double-zeta one, without its highest empty orbitals. For the pair it's the lowest over the configurations that are lowest in r²SCAN, ωB97M-V or MP2. A run with an amplitude over 0.6 has broken down, and isn't counted, for the pair or for an atom. CCSD(T) also needs the same Hartree–Fock determinant in both bases. So under 100 eV it isn't given where a jump in the difference between their MP2 correlation energies suggests otherwise, as at about 0.2% of points. MP2 and CCSD(T) correlate the outer 33 of the 71 electrons, and are given only at distances where a gap still lies between those and the rest. In MP2 tests of four heavy pairs that freeze shallow shells, that raised the repulsion by up to 4% at 20 to 110 eV, and by up to 16% at a few eV.", "formulas": "ZBL, Kr–C and Molière aren't calculations of this pair. They're the general screened Coulomb formulas that simulators of sputtering and implantation use, with the last two on Firsov's screening length, as in SDTrimSP's manual (Mutzke et al., report IPP 2019-02).", "numerical_checks": "A sample of 89 pairs was searched again, about twice as widely. Atoms with open d shells are the hardest to search, and there is one such atom in 39 of those pairs, and two in 14. Of the sample's 1845 distances, the second search was over 0.05 eV lower at 5 (at worst by 0.08 eV, for Mg–La at 2.2 Å, or 4% of its energy of 2.11 eV), and the first at 4 (at worst by 0.12 eV, for Br–Zr at 2 Å, or 7.1% of its energy of -1.67 eV). At 24 test geometries of 12 pairs, a much finer grid, exact integrals on the same density, and dropping fewer nearly dependent functions each moved r²SCAN's repulsion by at most 0.004 eV, and at most 0.7%.", "lab_check": "This sort of pair hasn't been checked against measurements, which we have only for pairs of noble gases. Pairs of noble gases missed our check against 26 curves of 14 pairs, which were fitted to the scattering of fast beams between 1954 and 1974, and mostly come from one review (Leonas, Sov. Phys. Usp. 15, 266 (1973)). At the middles of those curves, from 0.4 to 78 eV, r²SCAN's closest approach is off by a mean 5.4% (the mark was 5%, the signed mean is +3.7% and the worst 13%), CCSD(T)'s by 5.4% and the ZBL formula's by 9.7%. In its changes between pairs, of a mean 0.61 Å, r²SCAN is off by 21% (the mark was a third), with the right sign in 219 of the 222 over 0.1 Å.", "doubts": ["Some of these results are doubtful; see the notes after them."], "free_atoms_in_r²SCAN": {"Cu": {"spin": 1, "highest_filled_level_eV": -4.91}, "Mo": {"spin": 6, "highest_filled_level_eV": -4.82}}, "energies_eV": [{"distance_Å": 0.3, "r²SCAN": 7823.1, "LDA": 7804.7, "PBE0": 7818.4, "ωB97M-V": 7822.6, "Hartree–Fock": 7827.4, "MP2": 7829.2, "CCSD(T)": 7827.7, "ZBL": 7942.6, "Kr–C": 7775.3, "Molière": 8122.6}, {"distance_Å": 0.35, "r²SCAN": 5257.5, "LDA": 5242.9, "PBE0": 5254.7, "ωB97M-V": 5257.8, "Hartree–Fock": 5263.6, "MP2": 5262.9, "CCSD(T)": 5262.2, "ZBL": 5354.7, "Kr–C": 5256.3, "Molière": 5725.5}, {"distance_Å": 0.4, "r²SCAN": 3648.7, "LDA": 3636.1, "PBE0": 3646.0, "ωB97M-V": 3648.6, "Hartree–Fock": 3652.7, "MP2": 3653.7, "CCSD(T)": 3652.1, "ZBL": 3734.3, "Kr–C": 3666.4, "Molière": 4165.4}, {"distance_Å": 0.45, "r²SCAN": 2598.3, "LDA": 2587.8, "PBE0": 2595.9, "ωB97M-V": 2598.2, "Hartree–Fock": 2600.5, "MP2": 2602.7, "CCSD(T)": 2600.9, "ZBL": 2676.0, "Kr–C": 2622.6, "Molière": 3099.9}, {"distance_Å": 0.5, "r²SCAN": 1906.7, "LDA": 1898.1, "PBE0": 1905.0, "ωB97M-V": 1906.8, "Hartree–Fock": 1909.1, "MP2": 1911.0, "CCSD(T)": 1909.2, "ZBL": 1960.7, "Kr–C": 1915.6, "Molière": 2345.9}, {"distance_Å": 0.6, "r²SCAN": 1032.4, "LDA": 1026.7, "PBE0": 1031.5, "ωB97M-V": 1032.7, "Hartree–Fock": 1034.2, "MP2": 1034.9, "CCSD(T)": 1033.5, "ZBL": 1108.7, "Kr–C": 1074.8, "Molière": 1391.7}, {"distance_Å": 0.7, "r²SCAN": 558.9, "LDA": 555.0, "PBE0": 558.4, "ωB97M-V": 559.1, "Hartree–Fock": 559.8, "MP2": 560.4, "CCSD(T)": 559.3, "ZBL": 660.7, "Kr–C": 635.4, "Molière": 852.8}, {"distance_Å": 0.8, "r²SCAN": 319.8, "LDA": 316.9, "PBE0": 319.7, "ωB97M-V": 320.0, "Hartree–Fock": 321.2, "MP2": 320.9, "CCSD(T)": 320.1, "ZBL": 409.2, "Kr–C": 390.6, "Molière": 534.3}, {"distance_Å": 0.9, "r²SCAN": 191.9, "LDA": 189.3, "PBE0": 191.9, "ωB97M-V": 192.0, "Hartree–Fock": 194.0, "MP2": 192.7, "CCSD(T)": 192.1, "ZBL": 261.3, "Kr–C": 247.2, "Molière": 340.3}, {"distance_Å": 1.0, "r²SCAN": 118.4, "LDA": 116.1, "PBE0": 118.6, "ωB97M-V": 118.6, "Hartree–Fock": 121.5, "MP2": 119.3, "CCSD(T)": 118.9, "ZBL": 171.0, "Kr–C": 159.9, "Molière": 219.5}, {"distance_Å": 1.1, "r²SCAN": 73.97, "LDA": 71.71, "PBE0": 74.3, "ωB97M-V": 74.23, "Hartree–Fock": 77.85, "MP2": 74.58, "CCSD(T)": 74.55, "ZBL": 114.3, "Kr–C": 105.2, "Molière": 143.0}, {"distance_Å": 1.2, "r²SCAN": 46.44, "LDA": 44.26, "PBE0": 46.89, "ωB97M-V": 46.75, "Hartree–Fock": 51.0, "MP2": 46.73, "CCSD(T)": 47.05, "ZBL": 77.91, "Kr–C": 70.14, "Molière": 93.93}, {"distance_Å": 1.3, "r²SCAN": 29.32, "LDA": 27.24, "PBE0": 29.85, "ωB97M-V": 29.67, "Hartree–Fock": 34.04, "MP2": 29.28, "CCSD(T)": 29.9, "ZBL": 54.0, "Kr–C": 47.23, "Molière": 62.14}, {"distance_Å": 1.4, "r²SCAN": 18.28, "LDA": 16.49, "PBE0": 19.0, "ωB97M-V": 19.01, "Hartree–Fock": 23.17, "MP2": 18.3, "CCSD(T)": 18.97, "ZBL": 38.02, "Kr–C": 32.06, "Molière": 41.35}, {"distance_Å": 1.5, "r²SCAN": 11.16, "LDA": 9.501, "PBE0": 11.9, "ωB97M-V": 11.94, "Hartree–Fock": 16.12, "MP2": 11.45, "CCSD(T)": 11.8, "ZBL": 27.15, "Kr–C": 21.91, "Molière": 27.66}, {"distance_Å": 1.6, "r²SCAN": 6.549, "LDA": 5.012, "PBE0": 7.244, "ωB97M-V": 7.28, "Hartree–Fock": 11.07, "MP2": 7.058, "CCSD(T)": 7.148, "ZBL": 19.65, "Kr–C": 15.06, "Molière": 18.58}, {"distance_Å": 1.8, "r²SCAN": 1.558, "LDA": 0.249, "PBE0": 2.13, "ωB97M-V": 2.136, "Hartree–Fock": 5.299, "MP2": 2.137, "CCSD(T)": 2.022, "ZBL": 10.66, "Kr–C": 7.201, "Molière": 8.485}, {"distance_Å": 2.0, "r²SCAN": -0.567, "LDA": -1.671, "PBE0": -0.119, "ωB97M-V": -0.16, "Hartree–Fock": 2.492, "MP2": -0.074, "CCSD(T)": -0.228, "ZBL": 6.01, "Kr–C": 3.492, "Molière": 3.922}, {"distance_Å": 2.2, "r²SCAN": -1.393, "LDA": -2.317, "PBE0": -1.059, "ωB97M-V": -1.144, "Hartree–Fock": 1.093, "MP2": -1.021, "CCSD(T)": -1.166, "ZBL": 3.498, "Kr–C": 1.711, "Molière": 1.831}], "closest_approach": {"about": "The turning point of a head-on collision with that energy in the centre-of-mass frame, by interpolating each method's energies.", "values": [{"energy_eV": 1, "distance_Å": {"r²SCAN": 1.838, "LDA": 1.753, "PBE0": 1.88, "ωB97M-V": 1.879, "MP2": 1.882, "CCSD(T)": 1.871, "ZBL": 2.698, "Kr–C": 2.352, "Molière": 2.361}, "formulas'_errors_in_%_of_r²SCAN's_distance": {"ZBL": 46.8, "Kr–C": 28.0, "Molière": 28.4}, "of_the_methods_but_Hartree–Fock": {"spread_in_%_of_r²SCAN's_distance": 7.0, "against_ZBL": "all stop the atoms closer together"}}, {"energy_eV": 3, "distance_Å": {"r²SCAN": 1.722, "LDA": 1.664, "PBE0": 1.752, "ωB97M-V": 1.753, "Hartree–Fock": 1.952, "MP2": 1.751, "CCSD(T)": 1.747, "ZBL": 2.259, "Kr–C": 2.042, "Molière": 2.07}, "formulas'_errors_in_%_of_r²SCAN's_distance": {"ZBL": 31.1, "Kr–C": 18.6, "Molière": 20.2}, "of_the_methods_but_Hartree–Fock": {"spread_in_%_of_r²SCAN's_distance": 5.1, "against_ZBL": "all stop the atoms closer together"}}, {"energy_eV": 10, "distance_Å": {"r²SCAN": 1.521, "LDA": 1.491, "PBE0": 1.536, "ωB97M-V": 1.537, "Hartree–Fock": 1.627, "MP2": 1.529, "CCSD(T)": 1.534, "ZBL": 1.822, "Kr–C": 1.71, "Molière": 1.758}, "formulas'_errors_in_%_of_r²SCAN's_distance": {"ZBL": 19.7, "Kr–C": 12.4, "Molière": 15.5}, "of_the_methods_but_Hartree–Fock": {"spread_in_%_of_r²SCAN's_distance": 3.0, "against_ZBL": "all stop the atoms closer together"}}, {"energy_eV": 30, "distance_Å": {"r²SCAN": 1.295, "LDA": 1.28, "PBE0": 1.299, "ωB97M-V": 1.298, "Hartree–Fock": 1.332, "MP2": 1.295, "CCSD(T)": 1.299, "ZBL": 1.47, "Kr–C": 1.417, "Molière": 1.48}, "formulas'_errors_in_%_of_r²SCAN's_distance": {"ZBL": 13.5, "Kr–C": 9.4, "Molière": 14.3}, "of_the_methods_but_Hartree–Fock": {"spread_in_%_of_r²SCAN's_distance": 1.5, "against_ZBL": "all stop the atoms closer together"}}, {"energy_eV": 100, "distance_Å": {"r²SCAN": 1.036, "LDA": 1.031, "PBE0": 1.036, "ωB97M-V": 1.036, "Hartree–Fock": 1.043, "MP2": 1.037, "CCSD(T)": 1.037, "ZBL": 1.134, "Kr–C": 1.112, "Molière": 1.185}, "formulas'_errors_in_%_of_r²SCAN's_distance": {"ZBL": 9.5, "Kr–C": 7.4, "Molière": 14.4}, "of_the_methods_but_Hartree–Fock": {"spread_in_%_of_r²SCAN's_distance": 0.6, "against_ZBL": "all stop the atoms closer together"}}, {"energy_eV": 300, "distance_Å": {"r²SCAN": 0.812, "LDA": 0.81, "PBE0": 0.812, "ωB97M-V": 0.812, "Hartree–Fock": 0.813, "MP2": 0.813, "CCSD(T)": 0.812, "ZBL": 0.869, "Kr–C": 0.857, "Molière": 0.928}, "formulas'_errors_in_%_of_r²SCAN's_distance": {"ZBL": 7.0, "Kr–C": 5.5, "Molière": 14.3}, "of_the_methods_but_Hartree–Fock": {"spread_in_%_of_r²SCAN's_distance": 0.3, "against_ZBL": "all stop the atoms closer together"}}, {"energy_eV": 1000, "distance_Å": {"r²SCAN": 0.605, "LDA": 0.604, "PBE0": 0.605, "ωB97M-V": 0.605, "Hartree–Fock": 0.605, "MP2": 0.606, "CCSD(T)": 0.605, "ZBL": 0.619, "Kr–C": 0.613, "Molière": 0.667}, "formulas'_errors_in_%_of_r²SCAN's_distance": {"ZBL": 2.3, "Kr–C": 1.3, "Molière": 10.2}, "of_the_methods_but_Hartree–Fock": {"spread_in_%_of_r²SCAN's_distance": 0.2, "against_ZBL": "all stop the atoms closer together"}}, {"energy_eV": 3000, "distance_Å": {"r²SCAN": 0.4283, "LDA": 0.4277, "PBE0": 0.4282, "ωB97M-V": 0.4283, "Hartree–Fock": 0.4284, "MP2": 0.4285, "CCSD(T)": 0.4284, "ZBL": 0.4324, "Kr–C": 0.4295, "Molière": 0.4557}, "formulas'_errors_in_%_of_r²SCAN's_distance": {"ZBL": 1.0, "Kr–C": 0.3, "Molière": 6.4}, "of_the_methods_but_Hartree–Fock": {"spread_in_%_of_r²SCAN's_distance": 0.2, "against_ZBL": "all stop the atoms closer together"}}]}, "momentum_transfer_cross_section": {"about": "The classical scattering integral of 1 − cos θ over the impact area, at that energy in the centre-of-mass frame, by our own quadrature. A calculated curve counts only where it's positive, so the pair's attraction is left out. The nuclear stopping is the energy that the moving atom loses to one at rest, integrated over the impact area, and so is that area times half its loss in a head-on collision. It's for the elements' mean masses, and leaves out electronic stopping.", "values": [{"energy_eV": 100, "area_Å²": {"r²SCAN": 3.9, "LDA": 3.85, "PBE0": 3.9, "ωB97M-V": 3.9, "MP2": 3.9, "CCSD(T)": 3.91, "ZBL": 4.73, "Kr–C": 4.52, "Molière": 5.05}, "formulas'_errors_in_%_of_r²SCAN's_area": {"ZBL": 21.4, "Kr–C": 16.0, "Molière": 29.7}, "nuclear_stopping": {"Cu on Mo": {"energy_in_the_laboratory_eV": 166, "eV_Å²": {"r²SCAN": 310.0, "ZBL": 377.0}}, "Mo on Cu": {"energy_in_the_laboratory_eV": 251, "eV_Å²": {"r²SCAN": 469.0, "ZBL": 569.0}}}}, {"energy_eV": 300, "area_Å²": {"r²SCAN": 2.45, "LDA": 2.44, "PBE0": 2.45, "ωB97M-V": 2.45, "MP2": 2.46, "CCSD(T)": 2.45, "ZBL": 2.84, "Kr–C": 2.77, "Molière": 3.21}, "formulas'_errors_in_%_of_r²SCAN's_area": {"ZBL": 15.9, "Kr–C": 12.7, "Molière": 30.8}, "nuclear_stopping": {"Cu on Mo": {"energy_in_the_laboratory_eV": 499, "eV_Å²": {"r²SCAN": 587.0, "ZBL": 680.0}}, "Mo on Cu": {"energy_in_the_laboratory_eV": 753, "eV_Å²": {"r²SCAN": 886.0, "ZBL": 1030.0}}}}, {"energy_eV": 1000, "area_Å²": {"r²SCAN": 1.38, "LDA": 1.38, "PBE0": 1.38, "ωB97M-V": 1.38, "MP2": 1.39, "CCSD(T)": 1.38, "ZBL": 1.5, "Kr–C": 1.47, "Molière": 1.75}, "formulas'_errors_in_%_of_r²SCAN's_area": {"ZBL": 8.6, "Kr–C": 6.4, "Molière": 26.3}, "nuclear_stopping": {"Cu on Mo": {"energy_in_the_laboratory_eV": 1662, "eV_Å²": {"r²SCAN": 1100.0, "ZBL": 1200.0}}, "Mo on Cu": {"energy_in_the_laboratory_eV": 2510, "eV_Å²": {"r²SCAN": 1670.0, "ZBL": 1810.0}}}}, {"energy_eV": 3000, "area_Å²": {"r²SCAN": 0.75, "LDA": 0.748, "PBE0": 0.749, "ωB97M-V": 0.749, "MP2": 0.75, "CCSD(T)": 0.75, "ZBL": 0.767, "Kr–C": 0.755, "Molière": 0.877}, "formulas'_errors_in_%_of_r²SCAN's_area": {"ZBL": 2.3, "Kr–C": 0.8, "Molière": 17.0}, "nuclear_stopping": {"Cu on Mo": {"energy_in_the_laboratory_eV": 4987, "eV_Å²": {"r²SCAN": 1790.0, "ZBL": 1830.0}}, "Mo on Cu": {"energy_in_the_laboratory_eV": 7530, "eV_Å²": {"r²SCAN": 2710.0, "ZBL": 2770.0}}}}]}, "electronic_states": {"about": "In r²SCAN. The screening is the energy as a share of the bare nuclei's repulsion. The spin is the excess of electrons with one spin over those with the other, or 2S. Where S² is well over S(S + 1), the determinant mixes several spin states, and its spin needn't be the true ground state's. Other methods' spins are given where their lowest configuration's differs. A dipole is positive if the second atom's end is. The next configuration's energy is over the lowest's, and is given only where one that was run lies within 1 eV. It has to differ in its numbers of σ, π, δ or φ electrons, or of doubly filled orbitals.", "values": [{"distance_Å": 0.3, "screening": 0.134, "electrons": "29 σ, 30 π, 12 δ", "spin": 3, "S²": 3.75, "highest_filled_level_eV": -4.32, "dipole_D": -0.28, "starts_tried": 10}, {"distance_Å": 0.35, "screening": 0.105, "electrons": "29 σ, 30 π, 12 δ", "spin": 3, "S²": 3.75, "highest_filled_level_eV": -3.88, "dipole_D": -0.2, "next_configuration_eV": 0.96, "starts_tried": 12}, {"distance_Å": 0.4, "screening": 0.0832, "electrons": "29 σ, 30 π, 12 δ", "spin": 3, "S²": 3.75, "highest_filled_level_eV": -4.02, "dipole_D": 0.78, "next_configuration_eV": 0.6, "starts_tried": 13}, {"distance_Å": 0.45, "screening": 0.0667, "electrons": "29 σ, 30 π, 12 δ", "spin": 3, "S²": 3.76, "highest_filled_level_eV": -4.17, "dipole_D": 0.95, "next_configuration_eV": 0.13, "starts_tried": 15}, {"distance_Å": 0.5, "screening": 0.0544, "electrons": "29 σ, 30 π, 12 δ", "spin": 3, "S²": 3.76, "highest_filled_level_eV": -4.22, "dipole_D": 1.34, "spin_in_other_methods": {"ωB97M-V": 1}, "next_configuration_eV": 0.11, "starts_tried": 17}, {"distance_Å": 0.6, "screening": 0.0353, "electrons": "30 σ, 30 π, 11 δ", "spin": 3, "S²": 3.77, "highest_filled_level_eV": -4.51, "dipole_D": 3.62, "next_configuration_eV": 0.73, "starts_tried": 20}, {"distance_Å": 0.7, "screening": 0.0223, "electrons": "30 σ, 30 π, 11 δ", "spin": 3, "S²": 3.77, "highest_filled_level_eV": -3.81, "dipole_D": 3.66, "next_configuration_eV": 0.66, "starts_tried": 21}, {"distance_Å": 0.8, "screening": 0.0146, "electrons": "30 σ, 30 π, 11 δ", "spin": 3, "S²": 3.77, "highest_filled_level_eV": -3.91, "dipole_D": 4.06, "next_configuration_eV": 0.79, "starts_tried": 18}, {"distance_Å": 0.9, "screening": 0.00985, "electrons": "30 σ, 30 π, 11 δ", "spin": 3, "S²": 3.77, "highest_filled_level_eV": -4.16, "dipole_D": 4.3, "next_configuration_eV": 0.97, "starts_tried": 27}, {"distance_Å": 1.0, "screening": 0.00675, "electrons": "30 σ, 30 π, 11 δ", "spin": 3, "S²": 3.77, "highest_filled_level_eV": -4.27, "dipole_D": 4.27, "next_configuration_eV": 0.98, "starts_tried": 29}, {"distance_Å": 1.1, "screening": 0.00464, "electrons": "30 σ, 30 π, 11 δ", "spin": 3, "S²": 3.77, "highest_filled_level_eV": -4.17, "dipole_D": 4.09, "next_configuration_eV": 0.79, "starts_tried": 28}, {"distance_Å": 1.2, "screening": 0.00318, "electrons": "30 σ, 30 π, 11 δ", "spin": 3, "S²": 3.77, "highest_filled_level_eV": -3.91, "dipole_D": 3.87, "spin_in_other_methods": {"MP2": 5}, "next_configuration_eV": 0.46, "starts_tried": 20}, {"distance_Å": 1.3, "screening": 0.00217, "electrons": "30 σ, 30 π, 11 δ", "spin": 3, "S²": 3.76, "highest_filled_level_eV": -3.59, "dipole_D": 3.6, "spin_in_other_methods": {"Hartree–Fock": 5, "MP2": 5}, "next_configuration_eV": 0.05, "starts_tried": 26}, {"distance_Å": 1.4, "screening": 0.00146, "electrons": "31 σ, 30 π, 10 δ", "spin": 5, "S²": 8.76, "highest_filled_level_eV": -4.12, "dipole_D": 2.03, "next_configuration_eV": 0.38, "starts_tried": 19}, {"distance_Å": 1.5, "screening": 0.000955, "electrons": "31 σ, 30 π, 10 δ", "spin": 5, "S²": 8.77, "highest_filled_level_eV": -4.1, "dipole_D": 2.0, "next_configuration_eV": 0.62, "starts_tried": 17}, {"distance_Å": 1.6, "screening": 0.000597, "electrons": "31 σ, 30 π, 10 δ", "spin": 5, "S²": 8.78, "highest_filled_level_eV": -4.13, "dipole_D": 1.88, "next_configuration_eV": 0.87, "starts_tried": 17}, {"distance_Å": 1.8, "screening": 0.00016, "electrons": "31 σ, 30 π, 10 δ", "spin": 5, "S²": 8.8, "highest_filled_level_eV": -4.23, "dipole_D": 1.54, "starts_tried": 17}, {"distance_Å": 2.0, "screening": -6.47e-05, "electrons": "31 σ, 30 π, 10 δ", "spin": 5, "S²": 8.82, "highest_filled_level_eV": -4.34, "dipole_D": 1.31, "starts_tried": 16}, {"distance_Å": 2.2, "screening": -0.000175, "electrons": "31 σ, 30 π, 10 δ", "spin": 5, "S²": 8.84, "highest_filled_level_eV": -4.44, "dipole_D": 1.3, "starts_tried": 16}]}, "convergence_with_the_basis": [{"distance_Å": 0.45, "r²SCAN_eV": {"double_zeta": 2631.1, "triple_zeta": 2598.3, "quadruple_zeta": 2594.1}, "triple_over_quadruple_in_%": 0.2}, {"distance_Å": 0.8, "r²SCAN_eV": {"double_zeta": 323.1, "triple_zeta": 319.8, "quadruple_zeta": 319.0}, "triple_over_quadruple_in_%": 0.3}, {"distance_Å": 1.3, "r²SCAN_eV": {"double_zeta": 29.8, "triple_zeta": 29.32, "quadruple_zeta": 29.12}, "triple_over_quadruple_in_%": 0.7}, {"distance_Å": 1.8, "r²SCAN_eV": {"double_zeta": 1.637, "triple_zeta": 1.558, "quadruple_zeta": 1.539}, "triple_over_quadruple_in_%": 1.2}], "against_VASP": {"about": "How close VASP's PAW files can come. These are other runs than those above: r²SCAN without spin and with Fermi smearing of 0.3 eV, for the pair and its atoms, so that both codes treat spin and occupations alike. The values are free energies. VASP had its PBE-made files, a cubic box of 11 Å and the stated cutoff. Its error is against PySCF with all electrons, and includes those of its frozen cores, its overlapping spheres, its cutoff and its box, and that of PySCF's basis. The box's reached 3.5% in tests with Cs, at 3 eV. VASP's error is given as a percentage only where the all-electron repulsion is over 3 eV. A null is a run that didn't converge or finish, as VASP's may not where its spheres overlap far.", "values": [{"distance_Å": 1.0, "all_electrons_eV": 115.0, "VASP_eV": {"Cu and Mo at 400 eV": 63.23, "Cu_pv and Mo_pv at 400 eV": 101.4, "Cu_sv_GW and Mo_sv_GW at 900 eV": 136.2}, "error_in_%": {"Cu and Mo at 400 eV": -45.0, "Cu_pv and Mo_pv at 400 eV": -11.8, "Cu_sv_GW and Mo_sv_GW at 900 eV": 18.5}}, {"distance_Å": 1.1, "all_electrons_eV": 70.48, "VASP_eV": {"Cu and Mo at 400 eV": 38.39, "Cu_pv and Mo_pv at 400 eV": 55.5, "Cu_sv_GW and Mo_sv_GW at 900 eV": 77.91}, "error_in_%": {"Cu and Mo at 400 eV": -45.5, "Cu_pv and Mo_pv at 400 eV": -21.2, "Cu_sv_GW and Mo_sv_GW at 900 eV": 10.5}}, {"distance_Å": 1.2, "all_electrons_eV": 42.94, "VASP_eV": {"Cu and Mo at 400 eV": 23.73, "Cu_pv and Mo_pv at 400 eV": 32.08, "Cu_sv_GW and Mo_sv_GW at 900 eV": 45.39}, "error_in_%": {"Cu and Mo at 400 eV": -44.7, "Cu_pv and Mo_pv at 400 eV": -25.3, "Cu_sv_GW and Mo_sv_GW at 900 eV": 5.7}}, {"distance_Å": 1.3, "all_electrons_eV": 25.8, "VASP_eV": {"Cu and Mo at 400 eV": 15.03, "Cu_pv and Mo_pv at 400 eV": 20.24, "Cu_sv_GW and Mo_sv_GW at 900 eV": 26.48}, "error_in_%": {"Cu and Mo at 400 eV": -41.8, "Cu_pv and Mo_pv at 400 eV": -21.5, "Cu_sv_GW and Mo_sv_GW at 900 eV": 2.7}}, {"distance_Å": 1.4, "all_electrons_eV": 15.09, "VASP_eV": {"Cu and Mo at 400 eV": 9.479, "Cu_pv and Mo_pv at 400 eV": 13.37, "Cu_sv_GW and Mo_sv_GW at 900 eV": 15.22}, "error_in_%": {"Cu and Mo at 400 eV": -37.2, "Cu_pv and Mo_pv at 400 eV": -11.4, "Cu_sv_GW and Mo_sv_GW at 900 eV": 0.9}}, {"distance_Å": 1.5, "all_electrons_eV": 8.354, "VASP_eV": {"Cu and Mo at 400 eV": 5.612, "Cu_pv and Mo_pv at 400 eV": 8.553, "Cu_sv_GW and Mo_sv_GW at 900 eV": 8.365}, "error_in_%": {"Cu and Mo at 400 eV": -32.8, "Cu_pv and Mo_pv at 400 eV": 2.4, "Cu_sv_GW and Mo_sv_GW at 900 eV": 0.1}}, {"distance_Å": 1.6, "all_electrons_eV": 4.072, "VASP_eV": {"Cu and Mo at 400 eV": 2.781, "Cu_pv and Mo_pv at 400 eV": 4.771, "Cu_sv_GW and Mo_sv_GW at 900 eV": 4.069}, "error_in_%": {"Cu and Mo at 400 eV": -31.7, "Cu_pv and Mo_pv at 400 eV": 17.2, "Cu_sv_GW and Mo_sv_GW at 900 eV": -0.1}}, {"distance_Å": 1.8, "all_electrons_eV": -0.436, "VASP_eV": {"Cu and Mo at 400 eV": -0.683, "Cu_pv and Mo_pv at 400 eV": -0.158, "Cu_sv_GW and Mo_sv_GW at 900 eV": -0.444}}, {"distance_Å": 2.0, "all_electrons_eV": -2.219, "VASP_eV": {"Cu and Mo at 400 eV": -2.226, "Cu_pv and Mo_pv at 400 eV": -2.179, "Cu_sv_GW and Mo_sv_GW at 900 eV": -2.228}}, {"distance_Å": 2.2, "all_electrons_eV": -2.764, "VASP_eV": {"Cu and Mo at 400 eV": -2.735, "Cu_pv and Mo_pv at 400 eV": -2.755, "Cu_sv_GW and Mo_sv_GW at 900 eV": -2.771}}]}, "notes_on_the_results": {"doubts": ["At 1, 1.1, 1.2, 1.3, 1.5, 1.6 Å a coupled-cluster amplitude is over 0.25, so one determinant describes the pair poorly, and MP2 and CCSD(T) are less sure there."]}, "run_times": ["a free atom's levels in PySCF, in r²SCAN and then Hartree–Fock, to choose its frozen core, 2 runs (1 atoms): 3 to 10 s each on 16 vCPUs (AMD EPYC).", "all-electron runs of a free atom in PySCF: a search of its configurations in r²SCAN, and then LDA, PBE0, ωB97M-V, Hartree–Fock, MP2 and CCSD(T), 2 runs (1 atoms): 32 to 209 s each on 16 vCPUs (AMD EPYC).", "all-electron runs of the pair at each distance in PySCF: a search of its configurations in r²SCAN, and then LDA, PBE0, ωB97M-V, Hartree–Fock, MP2 and CCSD(T) (2 atoms): 5,431 s on 32 vCPUs (AMD EPYC).", "a search of the pair's configurations, in all-electron Hartree–Fock in PySCF (2 atoms): 3,515 s on 16 vCPUs (Intel Xeon).", "all-electron runs of a free atom in PySCF, from each high-spin filling of its s and d orbitals: r²SCAN, LDA, PBE0, ωB97M-V, Hartree–Fock, MP2 and CCSD(T), 2 runs (1 atoms): 25 to 227 s each on 16 vCPUs (AMD EPYC, Intel Xeon).", "all-electron r²SCAN single points without spin in PySCF, of the pair and its atoms (2 atoms): 199 s on 16 vCPUs (Intel Xeon)."]}